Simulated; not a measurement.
{"step": "H in the O vacancy → the vacancy + H on a nearby anion, in a cell of charge +1", "site": "a vacancy of O", "place": "0.1 Å into the amorphous HfO₂ from interface 2, amorphous InGa₃Zn₂O₈ over amorphous HfO₂", "stack": "amorphous HfO₂ on amorphous InGa₃Zn₂O₈", "series": ["the reactions of one O vacancy (at O125, a vacancy of O) in a stack of amorphous HfO₂ on amorphous InGa₃Zn₂O₈, by the reagent", "the step H in the O vacancy → the vacancy + H on a nearby anion, in a cell of charge +1, at the O vacancy of amorphous HfO₂ in a stack of amorphous HfO₂ on amorphous InGa₃Zn₂O₈, by its depth at interface 2, amorphous InGa₃Zn₂O₈ over amorphous HfO₂", "H in the O vacancy → the vacancy + H on a nearby anion, in a cell of charge +1, at the vacancy that O125 leaves in a stack of amorphous HfO₂ on amorphous InGa₃Zn₂O₈, and in stacks made from the same glass, by the channel's share of In among In and Ga"], "model": "The clean cell has 260 atoms and is 11.0 × 11.0 Å in the plane. It repeats 14 Å of amorphous InGa₃Zn₂O₈ and 12 Å of amorphous HfO₂, with no vacuum. The periodic stack has 14 Å of amorphous InGa₃Zn₂O₈ and 12 Å of amorphous HfO₂, with two abrupt interfaces and no hydrogen. Both glasses were melted and quenched together, with walls to keep their cations from mixing, on the learned potential NEP89, and then annealed on the learned potential PET-MAD, while a restraint kept the layers from polarising along the normal. This one was chosen from 8 that r²SCAN relaxed, by their energies, gaps, built-in fields and odd coordinations. It was quenched as InGaZnO₄, and Ga then replaced half of the In, evenly in depth and on the sites with fewer neighbours. r²SCAN aged it by keeping whichever of 601 local disturbances lowered it, and relaxed its atoms and its period at a fixed area. The glass rearranged on that replacement, with atoms moving by up to 2.3 Å, so a site may have other neighbours than in the InGaZnO₄ stack. It is one model of many possible local structures.", "method": "Plane-wave PAW DFT in our DFT code, with waves that fade out about a cutoff of 510 eV and end at 561, the one k-point (¼, ¼, ¼) and 0.01 eV of Gaussian smearing. A model of springs sketched routes for this step, with its possible partners and the sides from which they meet. A learned potential followed those, and proposed 4 routes. The meta-GGA r²SCAN took a single point at each one's top, and relaxed the ends of each, with all atoms free in a fixed lattice. It ran a climbing-image nudged elastic band of five inner images on 2 of them, and the one with about the lowest top is given, with a preference for the named bonds and for low ends. The screened hybrid HSE06 then relaxed that route's ends and band again. The values in the double range-separated hybrid HISS are single points on HSE06's structures. A charge's periodic images are removed by this study's own solution of Komsa and Pasquarello's model for layered dielectrics. A band edge is the bulk's in the same functional, lined up by the potential in its layer. Every functional's start, top and end were solved with a search for lower electronic states. This is one step at one site of one model, and another mechanism can be lower. The energies have no vibrations, tunnelling or temperature.", "known_errors": "Against 10 measured activation energies of H₂'s reaction with dangling bonds and of the H's loss, with zero-point terms, HSE06 was 0.35 eV off on average (16% of their size). That missed our marks, but beat predicting no change between like cases. The others' mean misses were: HISS 0.36 eV (17%), r²SCAN 0.39 eV (18%). At the Si and Ge of a channel, its barriers counted from H₂ in the gas were on average 0.33 eV too low (21%), and its energies to free an H atom 0.48 eV too high (18%). Some of the measured barriers count from H₂ dissolved in the oxide, which could move that first error by 0.1 eV (6%) either way. Those are all in Si, SiGe, SiC or SiO₂, and no other material's, passivant's or step's energy was checked. In 162 cases drawn at random, a wider search from another seed found a top over 0.1 eV lower in r²SCAN for 11, by up to 1.05 eV (65% of its barrier). In 124 cases, VASP's r²SCAN barrier on the same structures differed by 0.01 eV on average (0.9%).", "notes": ["In r²SCAN another route's end, with the products placed otherwise, lies 1.14 eV under this one's, so the barrier from there is that much higher."], "conventions": "The reaction energy is the end's less the start's. Each is this route's own local minimum, with the reactants or the products side by side, and their lowest form can lie well under it. Atoms keep their numbers in the clean stack, but for added ones and the site's own H, which follow those, and z runs across the layers. Each near atom is given in one periodic image, so a bond may cross the cell's edge. An IAO charge is an atom's charge in our DFT code's intrinsic atomic orbitals. This thin cell's gap is wider than the bulk's, so it can hold a carrier on atoms that it would leave in a thick layer.", "bonds_in_HSE06": {"broken": ["In39–H261", "Zn50–O103"], "formed": ["In39–Zn50", "O67–Hf145", "O204–H261"]}, "barrier_eV": {"HSE06": 1.41, "HISS": 1.54, "r²SCAN": 1.43}, "reverse_barrier_eV": {"HSE06": 0.3, "HISS": 0.29, "r²SCAN": 0.24}, "reaction_energy_eV": {"HSE06": 1.11, "HISS": 1.25, "r²SCAN": 1.19}, "agreement_of_the_functionals": {"spread_of_the_barrier": "0.13 eV, or 9% of HSE06's barrier", "all_give_the_reaction_energy_one_sign": true}, "paths": {"HSE06": {"distance_along_it_angstrom": [0.0, 0.56, 1.05, 1.57, 2.12, 2.5, 2.96], "uncorrected_energy_eV": [0.0, 0.04, 0.2, 0.61, 1.41, 1.16, 1.12], "lengths_angstrom": {"In39–Zn50": [3.03, 2.96, 2.86, 2.73, 2.62, 2.59, 2.59], "In39–H261": [1.99, 2.0, 1.99, 1.99, 2.14, 2.26, 2.32], "Zn50–O103": [2.15, 2.28, 2.53, 2.79, 2.88, 2.88, 2.79], "O67–Hf145": [2.9, 2.6, 2.51, 2.41, 2.37, 2.37, 2.4], "Hf162–H261": [2.28, 2.36, 2.41, 2.43, 2.34, 2.4, 2.46], "O204–H261": [2.56, 2.47, 2.29, 1.94, 1.28, 1.01, 0.98]}}, "r²SCAN": {"distance_along_it_angstrom": [0.0, 0.48, 1.04, 1.63, 2.14, 2.53, 3.02], "uncorrected_energy_eV": [0.0, 0.03, 0.21, 0.72, 1.43, 1.23, 1.19], "lengths_angstrom": {"In39–Zn50": [3.04, 2.98, 2.87, 2.71, 2.62, 2.59, 2.6], "In39–H261": [2.0, 2.02, 2.01, 2.02, 2.16, 2.27, 2.33], "Zn50–O103": [2.13, 2.23, 2.5, 2.79, 2.88, 2.86, 2.74], "O67–Hf145": [2.85, 2.61, 2.51, 2.41, 2.37, 2.37, 2.4], "Hf162–H261": [2.25, 2.31, 2.38, 2.4, 2.32, 2.4, 2.47], "O204–H261": [2.57, 2.5, 2.32, 1.89, 1.27, 1.02, 0.99]}}}, "hydrogen's_vibrations_in_r²SCAN": {"moving_atoms_with_all_others_held": ["H261"], "harmonic_modes_per_cm": {"start": [579, 904, 1109], "top": ["1174i", 925, 1201], "end": [697, 869, 3076]}, "zero_point_energy_to_add_eV": {"barrier": {"H": -0.029, "D": -0.02}, "reverse_barrier": {"H": -0.156, "D": -0.11}, "reaction_energy": {"H": 0.127, "D": 0.09}}}, "rates": {"about": "Estimates as (kT/h) exp(−barrier/kT), with any zero-point term above, and with no entropy or tunnelling. They are for atoms that already lie as at that end, so the supply of a reactant isn't in them. A barrier under 0.15 eV has none, nor has a path with no top between its ends, or an end that is held or that lies over a dip. The isotope ratio is from the harmonic partition functions of the modes above. An error of 0.1 eV is a factor of 18 at 125 °C, and of 6 at 400 °C.", "forward at 125 °C": {"log10_per_second": {"HSE06": -4.6, "HISS": -6.2, "r²SCAN": -4.8}, "spread_in_decades": 1.6, "rate_over_that_with_D_for_every_moving_H": 1.5}, "forward at 400 °C": {"log10_per_second": {"HSE06": 2.8, "HISS": 1.8, "r²SCAN": 2.7}, "spread_in_decades": 1.0, "rate_over_that_with_D_for_every_moving_H": 1.4}}, "electrons_in_HSE06": {"gap of amorphous InGa₃Zn₂O₈, eV": 2.86, "start": {"iao_charges": {"H261": -0.34, "Zn50": 1.48, "Hf162": 1.55, "In39": 1.08, "Hf155": 1.54, "O204": -0.94}, "localised orbitals over the valence edge of amorphous InGa₃Zn₂O₈": [{"eV": 5.4, "spin": "both", "filling": 0.0, "largest_shares": {"Hf162": 0.14, "H261": 0.06, "In38": 0.02, "In23": 0.02}}]}, "top": {"iao_charges": {"H261": 0.03, "Zn50": 1.32, "Hf162": 1.5, "In39": 0.83, "Hf155": 1.52, "O204": -0.93}, "localised orbitals over the valence edge of amorphous InGa₃Zn₂O₈": [{"eV": 1.41, "spin": "both", "filling": 1.0, "largest_shares": {"H261": 0.22, "O204": 0.15, "Zn50": 0.13, "In39": 0.08}}, {"eV": 5.06, "spin": "both", "filling": 0.0, "largest_shares": {"Hf162": 0.1, "In39": 0.06, "H261": 0.05, "Zn50": 0.05}}]}, "end": {"iao_charges": {"H261": 0.3, "Zn50": 1.25, "Hf162": 1.48, "In39": 0.63, "Hf155": 1.51, "O204": -0.87}, "localised orbitals over the valence edge of amorphous InGa₃Zn₂O₈": [{"eV": 1.75, "spin": "both", "filling": 1.0, "largest_shares": {"Zn50": 0.2, "In39": 0.14, "H261": 0.12, "O70": 0.07}}, {"eV": 5.06, "spin": "both", "filling": 0.0, "largest_shares": {"Hf162": 0.08, "In39": 0.06, "Zn50": 0.05, "O256": 0.03}}]}}, "ends_in_HSE06": {"start": [{"atom": "H261", "bonds_angstrom": {"In39": 1.991, "Hf162": 2.285}, "bond_angles_degrees": [137.8]}, {"atom": "Zn50", "bonds_angstrom": {"O230": 1.896, "O96": 2.004, "O103": 2.151, "O70": 2.204}, "bond_angles_degrees": [81.8, 82.9, 88.9, 115.0, 117.4, 163.2]}, {"atom": "Hf162", "bonds_angstrom": {"O247": 1.982, "O256": 2.063, "O204": 2.072, "O99": 2.094, "O219": 2.232, "H261": 2.285}}, {"atom": "In39", "bonds_angstrom": {"H261": 1.991, "O225": 2.083, "O102": 2.094, "O70": 2.131, "O181": 2.247, "O61": 2.289}}, {"atom": "Hf155", "bonds_angstrom": {"O256": 2.011, "O189": 2.055, "O230": 2.082, "O186": 2.118, "O192": 2.163, "O106": 2.175}}, {"atom": "O204", "bonds_angstrom": {"Zn53": 1.912, "Hf145": 2.053, "Hf162": 2.072}, "bond_angles_degrees": [110.2, 115.6, 127.0]}], "end": [{"atom": "H261", "bonds_angstrom": {"O204": 0.985}}, {"atom": "Zn50", "bonds_angstrom": {"O230": 1.927, "O96": 2.106, "In39": 2.591}, "bond_angles_degrees": [103.3, 114.6, 138.8]}, {"atom": "Hf162", "bonds_angstrom": {"O247": 1.942, "O256": 2.011, "O99": 2.052, "O219": 2.193, "O204": 2.218}}, {"atom": "In39", "bonds_angstrom": {"O225": 2.13, "O70": 2.148, "O102": 2.182, "O181": 2.197, "O61": 2.322, "Zn50": 2.591}}, {"atom": "Hf155", "bonds_angstrom": {"O256": 2.026, "O230": 2.05, "O189": 2.061, "O186": 2.107, "O192": 2.162, "O106": 2.182}}, {"atom": "O204", "bonds_angstrom": {"H261": 0.985, "Zn53": 2.027, "Hf162": 2.218, "Hf145": 2.241}, "bond_angles_degrees": [92.2, 105.2, 106.3, 106.5, 118.4, 128.8]}]}, "near_atoms_in_HSE06_angstrom": {"start": {"H261": [0.17, -1.15, 0.06], "O204": [-0.19, 1.13, -1.03], "Zn50": [-0.91, -1.91, 1.7], "In39": [1.61, -0.32, 1.15], "Hf162": [-1.17, -0.57, -1.7], "O225": [2.45, 0.69, -0.47], "Zn53": [-0.99, 2.67, -0.22], "O96": [-1.93, -0.23, 2.07], "O99": [-2.79, 0.2, -0.62], "Hf145": [1.46, 1.5, -2.19], "O102": [0.73, 0.93, 2.59], "O219": [0.46, -0.03, -3.13], "O70": [1.16, -1.94, 2.46], "O256": [-1.93, -2.42, -1.18], "O110": [-1.02, 2.97, 1.66], "O230": [-0.43, -3.66, 1.13], "O67": [0.18, 3.92, -1.24], "O61": [3.44, -1.46, 0.39], "O106": [0.44, -3.09, -2.5], "Hf155": [-0.73, -4.0, -0.9], "O247": [-2.02, -0.64, -3.49], "O94": [-2.44, 3.15, -1.53], "O184": [0.91, 2.9, -3.49], "O192": [1.36, -4.43, -0.54], "O103": [-2.43, -2.78, 2.95], "Hf166": [-0.63, 0.48, -4.79]}, "top, those over 0.1 Å from the start": {"H261": [0.0, 0.0, 0.0], "O204": [-0.21, 0.93, -0.85], "Zn50": [-0.61, -1.48, 1.24], "In39": [1.72, -0.25, 1.25], "Hf162": [-1.29, -0.64, -1.84], "Zn53": [-1.04, 2.58, -0.18], "Hf145": [1.41, 1.56, -2.13], "O102": [0.81, 0.92, 2.78], "O219": [0.36, 0.06, -3.11], "O70": [1.31, -1.92, 2.51], "O256": [-2.02, -2.45, -1.31], "O230": [-0.43, -3.36, 1.04], "O67": [0.31, 3.5, -1.3], "O247": [-2.08, -0.68, -3.61], "O184": [0.94, 2.87, -3.58], "O103": [-2.53, -2.78, 2.94]}, "end, those over 0.1 Å from the start": {"H261": [-0.11, 0.52, 0.0], "O204": [-0.29, 1.05, -0.82], "Zn50": [-0.6, -1.61, 1.27], "Hf162": [-1.31, -0.67, -1.79], "Zn53": [-1.08, 2.79, -0.17], "O99": [-2.83, 0.12, -0.68], "Hf145": [1.44, 1.59, -2.14], "O102": [0.85, 0.93, 2.76], "O219": [0.34, 0.08, -3.03], "O70": [1.32, -2.0, 2.54], "O256": [-2.02, -2.48, -1.29], "O230": [-0.46, -3.52, 1.11], "O67": [0.32, 3.55, -1.33], "O247": [-2.07, -0.7, -3.58], "O184": [0.95, 2.87, -3.59]}}, "other_routes_in_r²SCAN": ["Its top lies 0.18 eV over the given one's."], "run_times": ["r²SCAN relaxation in our DFT code (260 atoms): 227 s on 16 vCPUs (AMD EPYC).", "r²SCAN single point with a search for lower states in our DFT code, 4 runs (260 atoms): 201 to 487 s each on 32 vCPUs (AMD EPYC).", "sketches of the reaction's routes from a model of springs: 5 s on 2 vCPUs (AMD EPYC).", "searches for saddles and their ends with a learned potential, and not DFT (260 atoms): 48 s on one shared H100.", "r²SCAN single point in our DFT code, 4 runs (260 atoms): 93 to 101 s each on 16 vCPUs (AMD EPYC).", "r²SCAN relaxation of a reaction's end in our DFT code, 8 runs (260 atoms): 269 to 416 s each on 16 vCPUs (AMD EPYC, Intel Xeon).", "r²SCAN elastic band in our DFT code, 2 runs (260 atoms): 889 to 935 s each on 32 vCPUs (AMD EPYC, Intel Xeon).", "HSE06 relaxation in our DFT code (260 atoms): 405 s on 32 vCPUs (AMD EPYC).", "HSE06 single point with a search for lower states in our DFT code (260 atoms): 1,134 s on 32 vCPUs (AMD EPYC).", "HSE06 relaxation of a reaction's end in our DFT code, 2 runs (260 atoms): 27 to 30 s each on one H200.", "HSE06 elastic band in our DFT code (260 atoms): 133 s on one H200.", "HSE06 single point with a search for lower states in our DFT code, 3 runs (260 atoms): 62 to 66 s each on one H200.", "HISS single point with a search for lower states in our DFT code (260 atoms): 102 s on one H200.", "HISS single point with a search for lower states in our DFT code (260 atoms): 1,857 s on 32 vCPUs (Intel Xeon).", "HISS single point with a search for lower states in our DFT code, 2 runs (260 atoms): 89 to 100 s each on one H100.", "r²SCAN displacements of hydrogen in our DFT code, 3 runs (260 atoms): 366 to 456 s each on 16 vCPUs (AMD EPYC, Intel Xeon)."]}